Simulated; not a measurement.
{"material": "amorphous Sb₄₆S₅₄", "nominal_atomic_percent": {"S": 54.0, "Sb": 46.0}, "how_its_cells_were_made": "A learned potential (a NEP) cooled 6 melts of about 100 atoms (starting temperature 1200 K) at 0.7 to 2.1 K/ps, under 0.3 GPa, and another, PET-MAD, annealed them. VASP, in r²SCAN+rVV10 without spin, then relaxed each glass's atoms and volume at 0 K. The melts were cooled under a load, which was chosen to bring six trial glasses near their measured densities. So fast a quench leaves more disorder than a real glass has, and the composition may really crystallise or unmix.", "cell": "Number 5 of 6. One cell's values scatter about the glass's.", "atoms_in_the_cell": {"S": 54, "Sb": 46}, "structure": {"method": "A learned potential's quench, last relaxed in r²SCAN+rVV10 by our DFT code.", "cubic_cell_side_angstrom": 14.079, "positions_angstrom": {"S": [[0.62, 3.79, 12.89], [2.5, 6.02, 8.23], [13.24, 4.63, 7.36], [2.32, 2.74, 7.16], [12.98, 11.46, 9.0], [10.59, 7.27, 6.88], [12.49, 13.0, 12.5], [4.86, 3.88, 4.97], [7.49, 8.49, 1.02], [3.82, 13.62, 8.4], [2.15, 13.39, 3.07], [10.39, 7.81, 3.17], [4.0, 10.25, 1.97], [5.64, 5.72, 10.61], [1.0, 13.46, 6.7], [8.65, 9.9, 5.43], [2.17, 4.76, 2.16], [4.34, 1.99, 1.89], [9.55, 12.66, 7.1], [2.51, 10.37, 9.54], [3.18, 2.89, 10.53], [0.64, 0.8, 0.33], [5.37, 5.58, 0.32], [8.63, 10.66, 12.31], [5.88, 10.97, 7.57], [12.11, 4.83, 4.01], [5.72, 13.15, 3.25], [6.58, 0.29, 6.18], [3.75, 13.39, 11.91], [12.2, 1.12, 8.29], [0.24, 7.98, 2.43], [8.47, 11.64, 1.96], [2.3, 7.65, 4.71], [8.94, 7.57, 10.46], [7.02, 7.54, 7.65], [13.77, 1.81, 4.82], [9.47, 1.57, 12.16], [1.42, 11.23, 0.21], [5.78, 7.53, 3.78], [10.18, 1.74, 5.05], [8.99, 1.32, 1.67], [8.74, 5.14, 13.44], [8.81, 1.79, 8.55], [12.63, 10.36, 5.37], [7.87, 4.25, 6.26], [12.25, 6.43, 11.57], [11.73, 10.31, 0.5], [13.9, 8.12, 7.62], [6.97, 13.55, 9.98], [7.81, 4.71, 2.79], [13.92, 9.3, 11.77], [11.29, 13.17, 3.12], [4.86, 8.93, 12.73], [6.81, 13.57, 13.65]], "Sb": [[4.07, 13.67, 1.47], [7.1, 3.8, 0.6], [9.94, 10.18, 7.52], [11.42, 2.85, 12.95], [13.72, 1.17, 12.22], [11.81, 8.9, 10.73], [3.18, 4.04, 12.74], [6.64, 10.41, 13.87], [2.59, 7.23, 2.29], [13.95, 3.69, 9.57], [0.47, 6.44, 10.17], [7.49, 9.47, 9.19], [11.31, 4.39, 10.5], [2.34, 6.76, 12.29], [7.04, 2.93, 4.31], [10.18, 8.95, 13.18], [10.05, 3.29, 6.95], [4.36, 7.92, 10.51], [6.17, 1.17, 8.35], [8.79, 7.41, 5.15], [3.27, 2.19, 4.14], [4.49, 7.23, 5.85], [5.72, 10.04, 3.78], [0.35, 10.5, 7.14], [10.88, 5.73, 1.99], [10.68, 10.75, 2.73], [13.21, 6.94, 0.51], [0.02, 4.24, 1.2], [9.29, 13.82, 13.85], [4.31, 13.68, 5.22], [1.49, 0.13, 9.04], [11.93, 2.47, 3.37], [1.74, 10.95, 2.63], [6.98, 6.96, 13.14], [7.8, 5.84, 9.27], [1.3, 4.81, 6.25], [8.87, 13.66, 3.43], [5.7, 0.7, 11.83], [12.74, 14.04, 6.12], [13.53, 12.7, 0.62], [12.64, 7.85, 5.54], [0.7, 11.68, 10.71], [4.6, 11.74, 9.9], [4.01, 4.05, 8.52], [10.26, 13.83, 9.1], [4.03, 10.09, 6.19]]}}, "density": {"method": "The volume that VASP's r²SCAN+rVV10 gave after the learned potential's quench.", "known_error": "It was about 4% under the measured density in 32 chalcogenide glasses and films.", "g_per_cm3": 4.36}, "thermal_conductivity": {"method": "Calculated by the harmonic theory of Allen and Feldman, in r²SCAN+rVV10 without spin, by our plane-wave PAW DFT code. That relaxed the cell's atoms again at its volume, to 0.003 eV/Å, and found its force constants by perturbation theory, at 300 eV and Γ. They were interpolated to 4×4×4 wavevectors, with the long-ranged forces of the Born charges. A mode's diffusivity sums its couplings to the others by the heat flux, and we gave that sum's delta function a Gaussian's standard deviation of 0.45 meV, which is four spacings of the lower half of the modes. The modes have Bose–Einstein statistics, and the structure is frozen at every temperature. Anharmonicity, the long free paths of sound waves, any electrons' heat and a film's interfaces are left out.", "known_error": "It usually reads low, and it failed its check on changes. For about 35 chalcogenide glasses and films at room temperature, it gave a median of about 0.75 of the measured value, and 0.6 to 1.15 for eight in ten. Most bulk selenides read about 0.7, as did Ge₂Sb₂Te₅, the best-measured film, while one laboratory's films and two Te-rich glasses mostly read high. It followed the changes among bulk Ge–Ga–Se glasses, but among like tellurides it did worse than assuming none. Other temperatures are unchecked, and many such glasses soften or crystallise below 600 K.", "at_300_k_w_per_m_k": 0.188, "along_x_y_and_z_at_300_k_w_per_m_k": [0.197, 0.197, 0.171], "by_temperature_w_per_m_k": {"100 K": 0.152, "150 K": 0.17, "200 K": 0.18, "250 K": 0.185, "300 K": 0.188, "400 K": 0.192, "500 K": 0.193, "600 K": 0.194}}, "dielectric_response": {"method": "Perturbation theory in r²SCAN+rVV10 by our DFT code, on one shifted k-point, with the ions' part from the harmonic modes at Γ. One soft mode can dominate that part in a cell.", "known_error": "These weren't checked against measurements, and defect levels in a quenched cell's gap can inflate them. In 99 chalcogenide cells the electronic constant was a median 6% above that of a method in VASP, and the static one 9%. In this cell, the program warned that the k-points may be too few for this response.", "electronic_dielectric_constant": 9.97, "static_dielectric_constant": 21.2, "mean_born_charges_e": {"S": -2.19, "Sb": 2.58}}, "notes_on_the_results": {"remarks": ["1 of the 6 melts showed Bragg peaks at first, and ended amorphous only when cooled again, faster."]}, "run_times": ["r²SCAN+rVV10 relaxation, perturbation theory with a field and Allen–Feldman sums in our DFT code (100 atoms): 686 s on 16 vCPUs (AMD EPYC)."]}